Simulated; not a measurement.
{"step": "Si3H8* → SiH3SiH2* + SiH3*", "covered_by": "CH2CHCH2*, 6 in the cell, or 3.8 a nm²", "face": "PtSi(011)", "about": "Part of a network of reactions for the thermal atomic layer deposition of PtSi on itself. The slab was cut from the crystal at rev-vdW-DF2's lattice (a = 5.657, b = 3.626, c = 5.967 Å), and is 8.2 Å thick, with its lowest 50% of atoms held and Si outermost. In rev-vdW-DF2 it had the lowest surface energy of 37 endings of 9 low-index faces that aren't polar, each in its smallest cell, at chemical potentials midway between those of the film's equilibria with its two neighbouring solids. In rev-vdW-DF2's tests of this slab with Cl, CO and an adatom, a finer k-mesh than the energies' moved an energy of adsorption by up to 0.02 eV (1.4%), and more held layers by 0.11 eV (9.7%), where the percentages are of those energies' mean size.", "method": "Plane-wave PAW DFT in our DFT code. rev-vdW-DF2 made the structures and vibrations, from starts that learned potentials proposed, and r²SCAN+rVV10, optB88-vdW and RPBE are single points on those structures. optB88-vdW is close kin to rev-vdW-DF2, so their agreement shows little. RPBE has no dispersion, so it binds large fragments too weakly, to the slab and to each other. A star marks what is adsorbed. Energies are electronic, with no zero-point energy unless they say so. PET-MAD ran with D3 dispersion. The slab is Pt48Si48, with its lowest 48 atoms held, in a cell of 1.58 nm² by 27.5 Å, with a dipole correction. Its k-mesh is 2×2 shifted for structures and 2×2 shifted for energies, which are extrapolated from a Gaussian smearing of 0.2 eV. Each energy had a search for lower electronic states. rev-vdW-DF2's also tested for a magnet, and the other methods have spin only where it found one. In a bond or a structure the slab's atoms are marked (s) and the layer's (l), and z is from the slab's highest atom under the layer alone. Atoms count as bonded within 1.22 times the sum of their covalent radii plus 0.1 Å, and hollows of different stacking aren't told apart. Wavenumbers are with the slab held still, so by the reduced mass the stretch of a bond to one of its atoms is too low, by up to about half where that atom is much the lighter. The layer is held still too, so the stretch of a heavy atom's bond to one of its light atoms can be several times too low. The layer's copies are spectators, and whatever the equation names is added to them. Every structure has that same count, which stay whole on the slab but are arranged anew, and its energy is taken against the layer alone, as its own search arranged it, which needn't be the lowest way. What is added can squeeze the spectators into the rest of a small cell, which can cost more than on a wide face at this coverage. Only a metal atom that is added, bare or in a complex, may bond to spectators, and not if one of its ligands is their like. Any other bond to one counts as another species, and so as another step. Whether such a layer would form, or last at a process's temperature, isn't tested here. Each reactant and product is at its lowest found, in a cell of its own with the whole layer. But Si3H8* was sought by landing the free molecule, so a lower form may lie behind a barrier. A path may pass through such a form, and the values still count from the given one.", "the_layer_alone_in_rev-vdW-DF2": {"copies_by_their_bonds": {"C to 1 Si": 4, "C to 1 Pt; C to 1 Si (×2)": 2}}, "search": "The learned potential PET-MAD began 18 scans and 40 guesses with the bonds half made, tried tops in 96 further arrangements of the spectators, and refined the lowest. A further search put DFT's top on the clean face among the spectators. DFT tried only the lowest few paths, and a lower one may exist. Moves between sites, of the spectators too, are taken to be faster than the step.", "known_errors": ["Against 15 barriers of small molecules on Ru, Rh, Ir and NiAl, derived from measurements (three are those of functionals that match molecular beams, one of them RPBE), the mean absolute error was 0.41 eV (46% of the mean size) in rev-vdW-DF2, 0.50 (55%) in r²SCAN+rVV10, 0.35 (39%) in optB88-vdW and 0.16 (18%) in RPBE. On average rev-vdW-DF2 put the 7 from the gas 0.56 eV (77%) too low, the 5 splittings on the surface 0.29 eV (31%) too low and the 3 recombinations 0.28 eV (22%) too high. In rev-vdW-DF2, 29 differences between them of over 0.2 eV (0.87 on average) were 58% off, and 86% had the right sign. So rev-vdW-DF2 missed our pass mark (0.2 eV and 25%, with differences under 50% off and 85% right in sign). RPBE met it. Trends between faces are barely tested. No measured case had a halogen, a precursor or a large ligand, or was on Mo or a silicide.", "That check is of clean faces. Among spectators only two values were checked, water's binding among O on Ru and CO's barrier to burning among O on Rh (with 0.44 of a layer, against the measured 0.5), and the mean absolute error was 0.18 eV (20% of the mean size) in rev-vdW-DF2, 0.33 (37%) in r²SCAN+rVV10, 0.18 (21%) in optB88-vdW and 0.27 (30%) in RPBE. These are too few for a pass.", "A lower arrangement may exist. A fragment that is no step's reactant has seldom had such a start.", "Of 161 random states and tops on covered faces, a search twice as long from another seed found one lower by over 0.1 eV for 29 (18%), by 1.12 eV at most, and only a higher one for 25. It found one for 1 of the 2 that had none.", "In 14 random cases with no spin in the narrower cells, VASP's r²SCAN+rVV10 gave the saddles' heights over their two ends within 0.008 eV of this program's on average (1.0% of their mean size), and 0.04 eV at worst."], "outcome": "The top is a saddle that was converged on DFT's forces, with a negative curvature along its mode. DFT relaxations from its two sides gave the structures before and after it. Those could stop at 0.05 eV/Å, so either may be a shelf and no true minimum.", "top_above_the_reactants_eV": {"covered": {"rev-vdW-DF2": 2.24, "r²SCAN+rVV10": 2.45, "optB88-vdW": 2.19, "RPBE": 2.79, "range": "0.60 eV, 25% of their mean size (0.26 eV without RPBE)"}, "clean": {"rev-vdW-DF2": 0.59, "r²SCAN+rVV10": 0.54, "optB88-vdW": 0.68, "RPBE": 0.85}}, "top_above_the_free_molecule_eV": {"covered": {"rev-vdW-DF2": 1.75, "r²SCAN+rVV10": 1.96, "optB88-vdW": 1.54, "RPBE": 3.1, "range": "1.56 eV, 75% of their mean size (0.42 eV without RPBE)", "signs": "agree"}, "clean": {"rev-vdW-DF2": 0.11, "r²SCAN+rVV10": 0.02, "optB88-vdW": 0.09, "RPBE": 1.15}}, "top_above_the_products_eV": {"covered": {"rev-vdW-DF2": 3.01, "r²SCAN+rVV10": 3.25, "optB88-vdW": 3.21, "RPBE": 3.31, "range": "0.30 eV, 9% of their mean size (0.24 eV without RPBE)"}, "clean": {"rev-vdW-DF2": 2.16, "r²SCAN+rVV10": 2.4, "optB88-vdW": 2.2, "RPBE": 2.37}}, "reaction_energy_eV": {"covered": {"rev-vdW-DF2": -0.77, "r²SCAN+rVV10": -0.8, "optB88-vdW": -1.02, "RPBE": -0.52, "range": "0.50 eV, 64% of their mean size (0.25 eV without RPBE)", "signs": "agree"}, "clean": {"rev-vdW-DF2": -1.57, "r²SCAN+rVV10": -1.86, "optB88-vdW": -1.52, "RPBE": -1.52}}, "rise_of_the_top_from_the_clean_face_eV": {"rev-vdW-DF2": 1.65, "r²SCAN+rVV10": 1.94, "optB88-vdW": 1.45, "RPBE": 1.95, "range": "0.50 eV, 29% of their mean size (0.49 eV without RPBE)", "signs": "agree"}, "rates": {"about": "By transition-state theory, at kT/h over the highest in free energy of the top and the two sides, with no tunnelling, diffusion or count of equivalent paths. Where two fragments meet, a constant is per site, and is to be multiplied by both coverages. The adsorbate's atoms vibrate harmonically on a rigid slab, with imaginary modes and those under 50 cm⁻¹ raised to that, which understates the entropy of what is loosely bound. They leave out the layer's own vibrations and the entropy of its arrangements.", "°C": [200, 300, 400], "forward": {"rev-vdW-DF2_zero_point_change_to_the_top_eV": -0.05, "rev-vdW-DF2_prefactor_over_the_top_at_300_°C_per_s": "4.9e+11", "log10_rate_constant_per_s": {"rev-vdW-DF2": [-11.7, -7.6, -4.7], "r²SCAN+rVV10": [-13.9, -9.4, -6.3], "optB88-vdW": [-11.2, -7.2, -4.4], "RPBE": [-17.6, -12.4, -8.9], "range": [6.4, 5.2, 4.5], "range_without_RPBE": [2.7, 2.2, 1.9]}}, "backward": {"rev-vdW-DF2_zero_point_change_to_the_top_eV": -0.05, "rev-vdW-DF2_prefactor_over_the_top_at_300_°C_per_s": "6.8e+12", "log10_rate_constant_per_s": {"rev-vdW-DF2": [-18.7, -13.2, -9.3], "r²SCAN+rVV10": [-21.4, -15.4, -11.2], "optB88-vdW": [-20.9, -15.0, -10.8], "RPBE": [-22.0, -15.9, -11.6], "range": [3.3, 2.7, 2.3], "range_without_RPBE": [2.7, 2.2, 1.9]}}, "from_the_gas": {"about": "Of an ideal gas that is trapped at every collision, and then either leaves or takes this step, on 15 sites a nm². It assumes a free way to where the path begins, which may be a ready hole in the layer, so the real chance may be orders of magnitude lower.", "collisions_per_site_and_s_at_10_Pa": [8400.0, 7600.0, 7000.0], "log10_chance_per_collision_if_the_way_in_is_free": {"rev-vdW-DF2": [-23.8, -20.4, -17.9], "r²SCAN+rVV10": [-26.0, -22.2, -19.5], "optB88-vdW": [-21.4, -18.5, -16.3], "RPBE": [-38.1, -32.2, -28.0], "range": [16.7, 13.7, 11.7], "range_without_RPBE": [4.6, 3.7, 3.2]}}}, "in_rev-vdW-DF2": {"apart": {"Si3H8*": "it lies clear of the slab", "SiH3SiH2*": "Si to 1 Si", "SiH3*": "Si to 1 Si"}, "along_the_path": {"before": {"eV_against_the_top_on_the_structures_mesh": -0.47, "parting_Si5–Si8_Å": 2.35, "bonded": "no bond to the slab"}, "top": {"eV_against_the_top_on_the_structures_mesh": 0.0, "parting_Si5–Si8_Å": 2.53, "bonded": "Si to 1 Si"}, "after": {"eV_against_the_top_on_the_structures_mesh": -1.25, "parting_Si5–Si8_Å": 3.94, "bonded": "Si to 1 Pt; Si to 1 Si"}}, "at_the_top": {"bonds_to_the_slab_Å": {"Si8–Si(s)": [2.52]}, "own_bonds_Å": {"Si1–H2": 1.5, "Si1–H3": 1.5, "Si1–H4": 1.5, "Si1–Si5": 2.36, "Si5–H6": 1.5, "Si5–H7": 1.49, "Si5–Si8": 2.53, "Si8–H9": 1.53, "Si8–H10": 1.52, "Si8–H11": 1.5}, "bader_charge_e": -0.08, "bader_charges_e": {"Si1": 1.9, "Si5": 1.25, "Si8": 1.87}, "work_function_eV": {"the_layer_alone": 4.15, "with_it": 4.26}, "wavenumbers_cm-1": "149i 34 46 94 96 109 124 157 236 276 349 394 401 420 501 554 613 634 808 829 869 879 911 914 969 1890 2013 2110 2116 2123 2145 2147 2155", "to_the_nearest_spectators_Å": ["H6–H(l) 2.10", "H7–H(l) 2.29", "H9–H(l) 2.66"], "structure_Å": "Si1 0.00 0.00 4.89; H2 -1.22 0.77 5.29; H3 1.20 0.70 5.44; H4 -0.08 -1.37 5.49; Si5 0.15 -0.16 2.54; H6 0.26 1.22 1.95; H7 -1.12 -0.74 2.01; Si8 2.26 -1.54 2.34; H9 3.53 -2.17 1.76; H10 2.90 -0.50 3.24; H11 1.67 -2.62 3.19; Si(s) 1.44 -1.34 -0.03; H(l) -0.18 2.79 3.28; H(l) -3.13 0.38 2.09; H(l) 5.65 -3.61 2.44"}}, "notes": ["In RPBE the reactant lies above the free molecule at this structure, so barriers and rates from that state mean little there."], "run_times": ["a search for a fragment's layers with the learned potential PET-MAD (208 atoms): 12,442 s on 16 vCPUs (AMD EPYC).", "anneals by molecular dynamics, and relaxations with a learned potential, and not DFT (144 atoms): 141 s on one shared H100.", "relaxations with a learned potential, and not DFT (144 atoms): 2 s on one shared H100.", "rev-vdW-DF2 relaxation of a slab in our DFT code, 5 runs (144 atoms): 293 to 776 s each on 16 vCPUs (AMD EPYC, Intel Xeon).", "rev-vdW-DF2 single point on a slab in our DFT code, with a search for lower electronic states, 3 runs (144 to 155 atoms): 88 to 548 s each on 16 vCPUs (AMD EPYC, Intel Xeon).", "a search for a fragment's poses with the learned potential PET-MAD (107 atoms): 632 s on 16 vCPUs (AMD EPYC).", "a search for a step's saddles with the learned potential PET-MAD, 3 runs (107 to 155 atoms): 1,652 to 4,833 s each on 16 vCPUs (Intel Xeon).", "a search for a fragment's poses among spectators with the learned potential PET-MAD (155 atoms): 994 s on 16 vCPUs (AMD EPYC).", "rev-vdW-DF2 search for a saddle and its ends in our DFT code, with the learned potential PET-MAD choosing the steps (155 atoms): 18,922 s on 16 vCPUs (Intel Xeon).", "r²SCAN+rVV10 single point on a slab in our DFT code, with a search for lower electronic states, 2 runs (144 to 155 atoms): 264 to 272 s each on 16 vCPUs (AMD EPYC, Intel Xeon).", "optB88-vdW single point on a slab in our DFT code, with a search for lower electronic states, 2 runs (144 to 155 atoms): 92 to 133 s each on 16 vCPUs (AMD EPYC, Intel Xeon).", "RPBE single point on a slab in our DFT code, with a search for lower electronic states, 2 runs (144 to 155 atoms): 63 to 64 s each on 16 vCPUs (AMD EPYC, Intel Xeon).", "rev-vdW-DF2 force constants of an adsorbate by finite differences in our DFT code, 2 runs (155 atoms): 882 to 1,155 s each on 16 vCPUs (Intel Xeon)."]}